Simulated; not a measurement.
{"formula": "LaOs4Sb12", "space_group": "Im-3", "property": "relaxed structure and ground state", "method": {"name": "PBE+D3", "program": "dft", "in_general": "The crystal is relaxed with density functional theory in a plane-wave PAW code, using PBE+D3, with spin. That is PBE, a GGA functional, with the D3(BJ) correction for dispersion forces. DFT starts from a learned potential's guess (PET-MAD or PET-OMat) where that lies near the starting structure, and from the starting structure too where the guess goes far. A few collinear magnetic orders are tried wherever a moment survives, and the relaxation keeps the starting symmetry unless such an order lowers it. All this is at 0 K, for perfectly ordered crystals, without zero-point energy, spin–orbit coupling or a Hubbard U."}, "values": {"volume_Å3_per_atom": 23.8, "density_g_per_cm3": 9.69, "formation_energy_eV_per_atom": -0.212, "band_gap_eV": 0.0, "magnetic_order": "none"}, "structure": {"cell": {"a": 9.318}, "sites": [["La", "2a", 0, 0, 0], ["Os", "8c", 0.25, 0.25, 0.25], ["Sb", "24g", 0, 0.1569, 0.341]], "relaxed_in": "PBE+D3", "starting_structure": "a calculated one from the Materials Project", "before_relaxation": {"space_group": "Im-3", "cell": {"a": 9.366}, "sites": [["La", "2a", 0, 0, 0], ["Os", "8c", 0.25, 0.25, 0.25], ["Sb", "24g", 0, 0.1574, 0.3404]]}}, "notes_on_the_results": {"notes": ["Relaxed LaOs₄Sb₁₂: space group Im-3, 17 atoms in the primitive cell, 23.80 Å³ per atom, 9.69 g/cm³", "Neighbours: La has 12 Sb at 3.50 Å [distorted icosahedron]. Os has 6 Sb at 2.63 Å [octahedron, angles 84 to 96°]. Sb has 2 Os at 2.63 Å (125° apart), 2 Sb at 2.92 and 2.96 Å and 1 La at 3.50 Å.", "Formation energy: −0.212 eV per atom, from double hcp La (space group P6_3/mmc), hcp Os (space group P6_3/mmc) and rhombohedral Sb (space group R-3m).", "Magnetism: no moments survive from a start with parallel spins.", "Band gap (PBE+D3): none, so it is a metal. Its Fermi level lies about 0.6 eV below a gap of about 0.6 eV, with 1 hole between them for every 17 atoms. The density of states at the Fermi level, averaged over about 0.1 eV, is 0.58 per eV per atom."]}, "run_times": {"this_calculation": ["PBE+D3 single point, 4 runs (17 atoms): from 8 s (3×3×3 k-mesh, spin-polarised) to 19 s (5×5×5 k-mesh, spin-polarised, light settings) on 4 vCPUs (AMD EPYC), summing to 49 s.", "PBE+D3 relaxation (17 atoms, 5×5×5 k-mesh, 5 steps): 8 s on 16 vCPUs (AMD EPYC).", "PBE+D3 single point with band energies (17 atoms, 5×5×5 k-mesh, bands at 35 k-points): 16 s on 4 vCPUs (AMD EPYC).", "s-dftd3, D3 dispersion energies at several volumes (17 atoms): 2 s on 4 vCPUs (AMD EPYC).", "Together these used 6.6 vCPU-minutes."]}}